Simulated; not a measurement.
{"formula": "CrFe14Zn", "space_group": "Cmmm", "property": "Bader charges", "method": {"name": "r²SCAN, with Bader's analysis of the density", "program": "our DFT code", "known_error": "In our tests on over 100 crystals, our DFT code's and VASP's mean charges of an element differed by 0.01 e in the median, and by about 0.3 e at most, in perchlorates, where our DFT code's match a calculation with all the electrons."}, "notes": ["Sites are numbered by element in the order of the structure's list, and are given only where an element's atoms differ by 0.05 e or more.", "A Bader charge is not an oxidation state: in a salt it's usually smaller, and in an alloy it also counts how the atoms share the space.", "Our own script averages the atoms' charges, and gives any maximum of the density on a bond between two like atoms of a non-metal or metalloid to those atoms.", "Electrons between the atoms, as in an electride, count as an atom's unless the density has a maximum there.", "The remaining notes are on the crystal's structure and ground state.", "r²SCAN puts the magnetic metals Cr, Fe and Co too low in energy beside many of their compounds, so one that has been made can seem unstable, most of all where that element is among its competing phases.", "r²SCAN can give a metal moments that are too large, or that the real one lacks, and can choose the wrong order."], "structure": {"cell": {"a": 5.847, "b": 8.067, "c": 8.067}, "sites": [["Cr", "2a", 0, 0, 0], ["Fe", "2c", 0.5, 0, 0.5], ["Fe", "2d", 0, 0, 0.5], ["Fe", "4e", 0.25, 0.25, 0], ["Fe", "4f", 0.25, 0.25, 0.5], ["Fe", "8n", 0, 0.2512, 0.2491], ["Fe", "8o", 0.2497, 0, 0.2542], ["Zn", "2b", 0.5, 0, 0]], "relaxed_in": "r²SCAN", "starting_structure": "a calculated one from the Alexandria database"}, "values": {"mean_charges_e": {"Cr": 0.45, "Fe": -0.02, "Zn": -0.14}, "charges_of_unlike_sites_e": {"Fe1": -0.01, "Fe2": 0.0, "Fe3": -0.08, "Fe4": 0.03, "Fe5": -0.02, "Fe6": -0.03}, "mean_basin_volumes_Å3": {"Cr": 11.4, "Fe": 11.9, "Zn": 12.1}}, "ground_state": {"method": "r²SCAN", "program": "our DFT code", "energy_above_hull_meV_per_atom": 35, "magnetic_order": "ferrimagnetic"}, "run_times": {"this_property": ["Our DFT code, r²SCAN single point with Bader charges (16 atoms, 1,152 k-points, spin-polarised): 4.2 min on 16 vCPUs (Intel Xeon)."]}}